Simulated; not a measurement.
{"formula": "Au8AlGe2", "space_group": "Immm", "property": "orbital make-up of the electronic states", "method": {"name": "r²SCAN, with Löwdin's projections of the states", "program": "our DFT code", "known_error": "In our tests on 61 crystals, our DFT code and VASP agreed within 0.05 eV on a centre and 1 point on a share nine times in ten, but another choice of orbitals often changes a share by 10 to 60% of itself, and typically moves a centre by 0.1 eV, or by 0.3 for an early metal's d and 0.7 for a metal's p."}, "notes": ["Our DFT code projects the states on free atoms' orbitals, made orthogonal by Löwdin's method, and our own script averages over energy, so counts and shares are approximate.", "A shell's centre is the mean energy of the middle 80% of its filled states, over all its element's atoms, and its marks are the means around their 10% and 90% points. Its count includes its share of the bonds, so a formally empty shell has one too.", "Energies are from the Fermi level, and states are counted down to −12 eV, or −17 for Al 3p, Ge 4s and Ge 4p. A shell may have gaps between its marks, so its centre is a mean and needn't be a level. Weight in a distant band can pull a mark far out, and the centre too.", "Densities of states are of both spins, and are converged to about 5%, except beside narrow peaks and in dips. Those at the Fermi level are averaged over about 0.1 eV, so beside a steep edge they take in its tail.", "The rest of the states lies in shells that aren't named, such as most elements' outer s, or in no orbital, as between the atoms. Most metals' empty p shells aren't projected on, so their neighbours' counts and shares take in part of that weight.", "These states are calculated without spin–orbit coupling, which would split Au 5d."], "values": {"filled_shells": {"Au 5d": {"electrons_per_atom": 9.7, "centre_eV": -4.95, "lower_mark_eV": -6.8, "upper_mark_eV": -3.1}, "Al 3p": {"electrons_per_atom": 2.4, "centre_eV": -4.74, "lower_mark_eV": -8.0, "upper_mark_eV": -0.6}, "Ge 4s": {"electrons_per_atom": 1.7, "centre_eV": -8.64, "lower_mark_eV": -11.5, "upper_mark_eV": -1.6}, "Ge 4p": {"electrons_per_atom": 2.8, "centre_eV": -4.28, "lower_mark_eV": -7.8, "upper_mark_eV": -0.7}}, "states_at_the_fermi_level_per_eV_per_atom": 0.28, "mean_states_per_eV_per_atom_in_ranges_from_the_fermi_level": {"−1.5 to 0 eV": 0.3, "−0.3 to 0 eV": 0.29, "0 to 0.3 eV": 0.3, "0 to 1.5 eV": 0.33}, "shares_at_the_fermi_level_percent": {"Ge 4p": 24, "Au 5d": 24, "Al 3p": 11, "Ge 4s": 8, "the rest": 33}, "states_at_the_fermi_level_per_eV_per_atom_of_its_element": {"Au 5d": 0.091, "Al 3p": 0.35, "Ge 4s": 0.12, "Ge 4p": 0.37}}, "structure": {"cell": {"a": 3.596, "b": 8.495, "c": 13.059}, "sites": [["Au", "4g", 0, 0.2299, 0], ["Au", "4i", 0, 0, 0.156], ["Au", "8l", 0, 0.2035, 0.3278], ["Al", "2b", 0, 0.5, 0.5], ["Ge", "4j", 0.5, 0, 0.3902]], "relaxed_in": "r²SCAN", "starting_structure": "a calculated one from the Alexandria database"}, "ground_state": {"method": "r²SCAN", "program": "our DFT code", "energy_above_hull_meV_per_atom": 102, "magnetic_order": "none"}, "notes_on_the_results": {"notes": ["Within 1.5 eV of the Fermi level the density of states, per eV and atom and averaged over about 0.1 eV, is highest (0.38) at +0.80 eV. Within 1.5 eV of the Fermi level it is lowest (0.27) at +0.05 eV."]}, "run_times": {"this_property": ["Our DFT code, r²SCAN single point with density of states (11 atoms, 11×11×11 k-mesh, 20×20×20 k-mesh for the density of states): 1.8 min on 16 vCPUs (AMD EPYC)."]}}